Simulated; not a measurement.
{"formula": "TiRhSn", "space_group": "P6_3/mmc", "property": "orbital make-up of the electronic states", "method": {"name": "r²SCAN, with Löwdin's projections of the states", "program": "our DFT code", "known_error": "In our tests on 61 crystals, our DFT code and VASP agreed within 0.05 eV on a centre and 1 point on a share nine times in ten, but another choice of orbitals often changes a share by 10 to 60% of itself, and typically moves a centre by 0.1 eV, or by 0.3 for an early metal's d and 0.7 for a metal's p."}, "notes": ["Our DFT code projects the states on free atoms' orbitals, made orthogonal by Löwdin's method, and our own script averages over energy, so counts and shares are approximate.", "A shell's centre is the mean energy of the middle 80% of its filled states, over all its element's atoms, and its marks are the means around their 10% and 90% points. Its count includes its share of the bonds, so a formally empty shell has one too.", "Energies are from the Fermi level, and states are counted down to −12 eV, or −17 for Ti 3d, Sn 5s and Sn 5p. A shell may have gaps between its marks, so its centre is a mean and needn't be a level. Weight in a distant band can pull a mark far out, and the centre too.", "Densities of states are of both spins, and are converged to about 5%, except beside narrow peaks and in dips. Those at the Fermi level are averaged over about 0.1 eV, so beside a steep edge they take in its tail.", "The rest of the states lies in shells that aren't named, such as most elements' outer s, or in no orbital, as between the atoms. Most metals' empty p shells aren't projected on, so their neighbours' counts and shares take in part of that weight.", "These states are calculated without spin–orbit coupling, which would split Sn 5p.", "The remaining notes are on the crystal's structure and ground state.", "r²SCAN puts grey tin, the reference for Sn, about 0.1 eV per atom too far below white tin, the metal (against the real difference in Mehl et al., arXiv:2010.07168). So a metal's formation energy can be about 0.1 eV too high for each Sn atom, as our fit to measured intermetallics also finds, with a wide scatter. That changes its energy above the hull only where elemental Sn is a competing phase."], "caution": "The crystal's structure or ground state is in some doubt; see the notes after the results.", "values": {"filled_shells": {"Ti 3d": {"electrons_per_atom": 2.9, "centre_eV": -1.88, "lower_mark_eV": -4.8, "upper_mark_eV": -0.3}, "Rh 4d": {"electrons_per_atom": 8.5, "centre_eV": -2.9, "lower_mark_eV": -4.6, "upper_mark_eV": -1.3}, "Sn 5s": {"electrons_per_atom": 1.3, "centre_eV": -8.57, "lower_mark_eV": -9.8, "upper_mark_eV": -4.7}, "Sn 5p": {"electrons_per_atom": 2.9, "centre_eV": -3.73, "lower_mark_eV": -5.8, "upper_mark_eV": -1.0}}, "states_at_the_fermi_level_per_eV_per_atom": 0.49, "mean_states_per_eV_per_atom_in_ranges_from_the_fermi_level": {"−1.5 to 0 eV": 0.67, "−0.3 to 0 eV": 0.63, "0 to 0.3 eV": 0.68, "0 to 1.5 eV": 1.03}, "shares_at_the_fermi_level_percent": {"Ti 3d": 55, "Rh 4d": 25, "Sn 5p": 13, "Sn 5s": 1, "the rest": 6}, "states_at_the_fermi_level_per_eV_per_atom_of_its_element": {"Ti 3d": 0.8, "Rh 4d": 0.36, "Sn 5s": 0.019, "Sn 5p": 0.19}}, "structure": {"cell": {"a": 4.568, "c": 5.575}, "sites": [["Ti", "2a", 0, 0, 0], ["Rh", "2c", "1/3", "2/3", 0.25], ["Sn", "2d", "1/3", "2/3", 0.75]], "relaxed_in": "r²SCAN", "starting_structure": "a calculated one from the Alexandria database"}, "ground_state": {"method": "r²SCAN", "program": "our DFT code", "energy_above_hull_meV_per_atom": 74, "magnetic_order": "antiferromagnetic"}, "notes_on_the_results": {"notes": ["Within 1.5 eV of the Fermi level the density of states, per eV and atom and averaged over about 0.1 eV, is highest (1.32) at +1.00 eV. Within 1.5 eV of the Fermi level it is lowest (0.49) at the Fermi level.", "The remaining notes are on the crystal's structure and ground state.", "Another structure of this formula, one from Alexandria in space group Cm, lies 65 meV per atom below the crystal.", "Only some starts reach its moments, and DFT often gives such a metal moments that the real one lacks, so this one's may not be real.", "In its magnetic order, a distortion shifts atoms by up to 0.01 Å, which is averaged out in the structure that is given."]}, "run_times": {"this_property": ["Our DFT code, r²SCAN single point with density of states (12 atoms, 324 k-points, 1,734-point k-mesh for the density of states, spin-polarised): 71 s on 16 vCPUs (Intel Xeon)."]}}